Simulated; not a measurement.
{"series": "SH on the dangling bonds in a stack of Si₂N₂O on Si(001)", "what_changes": "the site", "about": "These values are gathered from the members' own records, and the series may have further members that aren't given here. A pair of members is compared in the methods that have both. The methods disagree on it if two put it in opposite orders, each by more than any stated margin, and it's otherwise too close to tell if one is within that margin. Signs are counted likewise. A percentage is null where the mean size is within the margin. Agreement between methods doesn't show that they're right.", "quantities": [{"quantity": "the binding energy against the free atoms or radicals, in eV, with the Fermi level at mid-gap in Si", "methods_and_checks": ["Plane-wave PAW DFT, with waves that fade out about a cutoff of 510 eV and end at 561, the one k-point (¼, ¼, ¼) and 0.01 eV of Gaussian smearing. The meta-GGA r²SCAN and the screened hybrid HSE06 each relaxed all the atoms, at a fixed lattice. The learned potential PET-MAD proposed the forms. Each defect is in its lowest held charge, and a group such as OH is whole unless a note says otherwise. A layer's band edges are calculated apart, in the same functional on a k-mesh, and lined up by the potential at its inner atoms. They are the bulk material's, and lack a thin layer's confinement, though a monolayer's are those of the lone sheet. A crystal's have r²SCAN's shift from spin–orbit coupling, which nothing else has, and a glass's lie in the tails of its bands. Against 10 measured activation energies of H₂'s reaction with dangling bonds and of the H's loss, with zero-point terms, HSE06 was 0.35 eV off on average (16% of their size). That missed our marks, but beat predicting no change between like cases. The others' mean misses were: HISS 0.36 eV (17%), r²SCAN 0.39 eV (18%). At the Si and Ge of a channel, its barriers counted from H₂ in the gas were on average 0.33 eV too low (21%), and its energies to free an H atom 0.48 eV too high (18%). Some of the measured barriers count from H₂ dissolved in the oxide, which could move that first error by 0.1 eV (6%) either way. Those are all in Si, SiGe, SiC or SiO₂, and no other material's, passivant's or step's energy was checked. r²SCAN's anharmonic X–H stretches were on average 2.6% from 12 measured ones, some of them on free surfaces. That failed our check, as it did no better between like cases than predicting no change. Against 10 measured levels of dangling bonds at Si and SiC under SiO₂, HSE06 was 0.58 eV off on average (28% of the gap). That failed our check, as it did no better between like cases than predicting no change. On Si its +1/0 levels were on average 0.31 eV too low (28%), and its 0/−1 levels 0.13 eV too high (12%). On SiC those of a C adatom over a second-layer C, which may not be the measured centre, were 2.01 eV too high (62%). Against 46 measured levels of main-group defects in bulk crystals, placed in the middle of such stacks' channels, HSE06 gave a value for 43, and was 0.13 eV off on average (7% of the gap). That missed our marks, but beat predicting no change between like cases. Against 24 measured levels of transition metals placed likewise, HSE06 was 0.18 eV off on average (13% of the gap). That passed our check. Against 9 measured levels in insulators, which are less surely assigned, HSE06 gave a value for 7, and was 0.54 eV off on average (8% of the insulator's calculated gap), mostly too low. That missed our marks, but beat predicting no change between like cases. Against 36 measured valence offsets at insulators, HSE06 was 0.73 eV off on average (36% of their size), mostly too low. That missed our marks, but beat predicting no change between like cases. HSE06's isotropic hyperfine couplings were a median of 22% from 9 measured ones. That missed our marks, but beat predicting no change between like cases."], "members": [{"member": "a dangling bond on Si, backed by three Si, at H120, 1.0 Å into the Si from interface 2, Si(001) under Si₂N₂O", "note": "The stack was built round an H atom at this site, so a larger passivant may have less room than one that was there as the insulator grew.", "HSE06": 1.58, "HISS": 1.6, "r²SCAN": 1.66}, {"member": "a dangling bond on Si, backed by two N and one O, at H176, 3.4 Å into the amorphous Si₂N₂O from interface 2, Si(001) under Si₂N₂O", "note": "At mid-gap HSE06 has the charge +1 when bare, and 0 with the passivant. The stack was built round an H atom at this site, so a larger passivant may have less room than one that was there as the insulator grew.", "HSE06": 0.07, "HISS": 0.11, "r²SCAN": 0.47}], "agreement": {"margin": 0.05, "all methods": {"on_each_member's_sign": {"agree": 2, "disagree": 0}, "on_each_pair's_order": {"agree": 1, "disagree": 0}}, "HISS against HSE06": {"on_each_member's_sign": {"agree": 2, "disagree": 0}, "on_each_pair's_order": {"agree": 1, "disagree": 0}, "mean_difference": 0.03, "mean_absolute_difference_as_percent_of_the_mean_size": 3.6, "mean_absolute_difference_in_changes_between_members_as_percent_of_their_mean_size": 1.3}, "r²SCAN against HSE06": {"on_each_member's_sign": {"agree": 2, "disagree": 0}, "on_each_pair's_order": {"agree": 1, "disagree": 0}, "mean_difference": 0.24, "mean_absolute_difference_as_percent_of_the_mean_size": 29.1, "mean_absolute_difference_in_changes_between_members_as_percent_of_their_mean_size": 21.2}}}, {"quantity": "the energy that passivation takes up, in eV, with atoms exchanged with their elements and the Fermi level at mid-gap in Si", "methods_and_checks": ["Plane-wave PAW DFT, with waves that fade out about a cutoff of 510 eV and end at 561, the one k-point (¼, ¼, ¼) and 0.01 eV of Gaussian smearing. The meta-GGA r²SCAN and the screened hybrid HSE06 each relaxed all the atoms, at a fixed lattice. The learned potential PET-MAD proposed the forms. Each defect is in its lowest held charge, and a group such as OH is whole unless a note says otherwise. A layer's band edges are calculated apart, in the same functional on a k-mesh, and lined up by the potential at its inner atoms. They are the bulk material's, and lack a thin layer's confinement, though a monolayer's are those of the lone sheet. A crystal's have r²SCAN's shift from spin–orbit coupling, which nothing else has, and a glass's lie in the tails of its bands. Against 10 measured activation energies of H₂'s reaction with dangling bonds and of the H's loss, with zero-point terms, HSE06 was 0.35 eV off on average (16% of their size). That missed our marks, but beat predicting no change between like cases. The others' mean misses were: HISS 0.36 eV (17%), r²SCAN 0.39 eV (18%). At the Si and Ge of a channel, its barriers counted from H₂ in the gas were on average 0.33 eV too low (21%), and its energies to free an H atom 0.48 eV too high (18%). Some of the measured barriers count from H₂ dissolved in the oxide, which could move that first error by 0.1 eV (6%) either way. Those are all in Si, SiGe, SiC or SiO₂, and no other material's, passivant's or step's energy was checked. r²SCAN's anharmonic X–H stretches were on average 2.6% from 12 measured ones, some of them on free surfaces. That failed our check, as it did no better between like cases than predicting no change. Against 10 measured levels of dangling bonds at Si and SiC under SiO₂, HSE06 was 0.58 eV off on average (28% of the gap). That failed our check, as it did no better between like cases than predicting no change. On Si its +1/0 levels were on average 0.31 eV too low (28%), and its 0/−1 levels 0.13 eV too high (12%). On SiC those of a C adatom over a second-layer C, which may not be the measured centre, were 2.01 eV too high (62%). Against 46 measured levels of main-group defects in bulk crystals, placed in the middle of such stacks' channels, HSE06 gave a value for 43, and was 0.13 eV off on average (7% of the gap). That missed our marks, but beat predicting no change between like cases. Against 24 measured levels of transition metals placed likewise, HSE06 was 0.18 eV off on average (13% of the gap). That passed our check. Against 9 measured levels in insulators, which are less surely assigned, HSE06 gave a value for 7, and was 0.54 eV off on average (8% of the insulator's calculated gap), mostly too low. That missed our marks, but beat predicting no change between like cases. Against 36 measured valence offsets at insulators, HSE06 was 0.73 eV off on average (36% of their size), mostly too low. That missed our marks, but beat predicting no change between like cases. HSE06's isotropic hyperfine couplings were a median of 22% from 9 measured ones. That missed our marks, but beat predicting no change between like cases."], "members": [{"member": "a dangling bond on Si, backed by three Si, at H120, 1.0 Å into the Si from interface 2, Si(001) under Si₂N₂O", "note": "The stack was built round an H atom at this site, so a larger passivant may have less room than one that was there as the insulator grew.", "HSE06": -0.23, "HISS": -0.36, "r²SCAN": -0.22}, {"member": "a dangling bond on Si, backed by two N and one O, at H176, 3.4 Å into the amorphous Si₂N₂O from interface 2, Si(001) under Si₂N₂O", "note": "At mid-gap HSE06 has the charge +1 when bare, and 0 with the passivant. The stack was built round an H atom at this site, so a larger passivant may have less room than one that was there as the insulator grew.", "HSE06": 1.28, "HISS": 1.12, "r²SCAN": 0.97}], "agreement": {"margin": 0.05, "all methods": {"on_each_member's_sign": {"agree": 2, "disagree": 0}, "on_each_pair's_order": {"agree": 1, "disagree": 0}}, "HISS against HSE06": {"on_each_member's_sign": {"agree": 2, "disagree": 0}, "on_each_pair's_order": {"agree": 1, "disagree": 0}, "mean_difference": -0.145, "mean_absolute_difference_as_percent_of_the_mean_size": 19.2, "mean_absolute_difference_in_changes_between_members_as_percent_of_their_mean_size": 2.0}, "r²SCAN against HSE06": {"on_each_member's_sign": {"agree": 2, "disagree": 0}, "on_each_pair's_order": {"agree": 1, "disagree": 0}, "mean_difference": -0.15, "mean_absolute_difference_as_percent_of_the_mean_size": 21.2, "mean_absolute_difference_in_changes_between_members_as_percent_of_their_mean_size": 21.2}}}]}